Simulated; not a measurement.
{"formula": "CaTeF6", "space_group": "C2/m", "property": "electric field gradients and quadrupole couplings", "method": {"name": "r²SCAN", "program": "dft", "known_error": "In our tests on 74 crystals, 83 quadrupole couplings of various elements lay typically 10% from the measured ones, and within 25% four times in five, though small ones can be far off."}, "notes": ["The gradients are for atoms at rest. Vzz is the tensor's principal value of largest size. A coupling is the size of eQVzz/h, for the isotope's tabulated quadrupole moment Q (Stone, IAEA, INDC(NDS)-0833, 2021). A site's number counts its element's sites in the structure's order.", "Spin–orbit coupling is left out, which can move the gradients at and beside Te. In our tests it moved some heavy elements' by next to nothing, and Bi's in Bi₂Se₃ by over half.", "The remaining notes are on the crystal's structure and ground state.", "The gap of a halide in r²SCAN is typically 25 to 35% too narrow, by our tests.", "With spin–orbit coupling a gap in r²SCAN is usually too narrow, so it needn't be nearer the real one than the gap without."], "caution": "Some of these results are doubtful; see the notes after them.", "values": {"sites": {"Ca": {"Vzz_1e21_V_per_m2": 0.058, "asymmetry": 0.86, "Vzz_axis": "at 46° to its shortest bond (to F)", "isotope": "43Ca", "quadrupole_coupling_size_MHz": 0.057, "highest_NQR_line_MHz": 0.011}, "Te": {"Vzz_1e21_V_per_m2": 0.24, "asymmetry": 0.57}, "F1": {"Vzz_1e21_V_per_m2": 9.9, "asymmetry": 0.04}, "F2": {"Vzz_1e21_V_per_m2": 10.0, "asymmetry": 0.02}}}, "structure": {"cell": {"a": 10.388, "b": 6.126, "c": 5.994, "beta": 125.23}, "sites": [["Ca", "2a", 0, 0, 0], ["Te", "2d", 0, 0.5, 0.5], ["F", "4i", 0.2607, 0, 0.3346], ["F", "8j", 0.0369, 0.2603, 0.7763]], "relaxed_in": "r²SCAN", "starting_structure": "a calculated one from the Alexandria database"}, "ground_state": {"method": "r²SCAN", "program": "dft", "energy_above_hull_meV_per_atom": 104, "magnetic_order": "none"}, "notes_on_the_results": {"notes": ["Where the asymmetry is near 1, Vzz's sign and axis say little.", "The remaining notes are on the crystal's structure and ground state.", "The crystal's relaxation moved far from the starting structure."]}, "run_times": {"this_property": ["r²SCAN single point with electric field gradients (8 atoms, 252 k-points): 14 s on 4 vCPUs (AMD EPYC)."]}}